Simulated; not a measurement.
{"formula": "Sr2MgN2", "space_group": "Ibam", "property": "orbital make-up of the electronic states", "method": {"name": "r²SCAN, with Löwdin's projections of the states", "program": "our DFT code", "known_error": "In our tests on 61 crystals, our DFT code and VASP agreed within 0.05 eV on a centre and 1 point on a share nine times in ten, but another choice of orbitals often changes a share by 10 to 60% of itself, and typically moves a centre by 0.1 eV, or by 0.3 for an early metal's d and 0.7 for a metal's p."}, "notes": ["Our DFT code projects the states on free atoms' orbitals, made orthogonal by Löwdin's method, and our own script averages over energy, so counts and shares are approximate.", "A shell's centre is the mean energy of the middle 80% of its filled states, over all its element's atoms, and its marks are the means around their 10% and 90% points. Its count includes its share of the bonds, so a formally empty shell has one too.", "What a shell has below the lowest energy that is counted, as in the 2s bands of N, O and F, is left out, so its count can be short.", "Energies are from the valence-band top, and states are counted down to −12 eV. A shell may have gaps between its marks, so its centre is a mean and needn't be a level. Weight in a distant band can pull a mark far out, and the centre too.", "The shares of the highest filled and the lowest empty state are means over any states that are degenerate with them. Those within 0.3 eV can differ, since a flatter band nearby can outweigh that state.", "The rest of the states lies in shells that aren't named, such as most elements' outer s, or in no orbital, as between the atoms. Most metals' empty p shells aren't projected on, so their neighbours' counts and shares take in part of that weight.", "The empty d shell of Sr is projected on for the shares, and not for the counts.", "The d shell of Sr is wide enough to take in part of the neighbours' states, so its weight in the filled states can be too high.", "The remaining notes are on the crystal's structure and ground state.", "The gap in r²SCAN is typically 20 to 30% too narrow, by our tests."], "values": {"filled_shells": {"N 2p": {"electrons_per_atom": 4.9, "centre_eV": -1.56, "lower_mark_eV": -2.9, "upper_mark_eV": -0.7}}, "shares_within_0.3_eV_of_the_valence_band_top_percent": {"N 2p": 89, "Sr 4d": 6, "the rest": 5}, "shares_within_0.3_eV_of_the_conduction_band_bottom_percent": {"Sr 4d": 95, "N 2p": 4, "the rest": 2}, "shares_of_the_highest_filled_state_percent": {"N 2p": 95, "the rest": 5}, "shares_of_the_lowest_empty_state_percent": {"Sr 4d": 99, "the rest": 1}}, "structure": {"cell": {"a": 6.058, "b": 10.223, "c": 5.507}, "sites": [["Sr", "8j", 0.1418, 0.35, 0], ["Mg", "4a", 0, 0, 0.25], ["N", "8j", 0.2138, 0.1029, 0]], "relaxed_in": "r²SCAN", "starting_structure": "a calculated one from the Alexandria database"}, "ground_state": {"method": "r²SCAN", "program": "our DFT code", "energy_above_hull_meV_per_atom": 70, "magnetic_order": "none"}, "run_times": {"this_property": ["Our DFT code, r²SCAN single point with density of states, 2 runs (10 atoms, 5×5×5 k-mesh, 12×12×12 k-mesh for the density of states): 15 s each on 16 vCPUs (AMD EPYC).", "Of these, the runs added for the analysis of the shells (methods run: r²SCAN) used 4.0 vCPU-minutes.", "Of these, the runs added for the analysis of the band edges (methods run: r²SCAN) used 4.0 vCPU-minutes.", "A calculation may also rest on runs that weren't added for it."]}}